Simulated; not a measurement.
{"formula": "Sb2Se3", "space_group": "C2/m", "property": "point defect", "of": {"defect": "F on Se's site", "site": ["Se", "4i", 0.1245, 0, 0.9616]}, "method": {"name": "r²SCAN+rVV10 supercell at one k-point, searched from several starting structures in PBEsol, corrected for its size, and set against HSE06's band edges", "program": "VASP 6.6.1, with our DFT code for the band edges and the permittivity, and pydefect 0.10.1 for the correction", "known_error": "Twenty donors' levels were 0.15 eV from measured ones on average, but the seven deeper than 0.1 eV were 0.4 off and the worst 1.4; formation energies were 0.5 eV off for Schottky and Frenkel pairs, nearly all in halides, and a like calculation of neutral oxygen vacancies was 0.8 eV off."}, "notes": ["Charges from +1 to −1 were calculated, in a supercell of 50 atoms whose images lie 9.9 Å apart. There, at one mean-value k-point, away from Γ, VASP relaxed 13 defect structures with PBEsol, and then, with r²SCAN+rVV10, the best at each charge that the defect held. A relaxation stops, often at its first step in the second functional, once it is predicted to gain under 4 meV more in the first or 8 meV in the second, and that gain is counted. One that runs out of steps may have up to 50 meV left. The size correction (after Kumagai and Oba) uses a static permittivity of 19 to 121 by axis. Of three sites it is on the one that is lowest at a charge of +1, by 0.02 and 0.04 eV in PBEsol. Its other charges were started only there, and on another site its levels may differ.", "F₂ is taken as no richer than at 1000 K and 1 bar, and all else is at 0 K.", "Only the nearest neighbours are listed, so longer bonds may be left out.", "The remaining notes are on the crystal's structure and ground state.", "Without spin–orbit coupling, a narrow gap in r²SCAN+rVV10 of a compound of Sb, Te, Hg or Tl can be too wide as well as too narrow."], "caution": "The crystal's structure or ground state is in some doubt; see the notes after the results.", "values": {"host_band_gap_eV": 0.83, "stable_charges": [1, -1], "transition_levels": [{"charges": "+1/-1", "above_valence_band_eV": 0.64, "below_conduction_band_eV": 0.2}], "formation_energy_with_fermi_level_at_valence_band_top_eV": {"+1": 0.33, "-1": 1.6}, "formation_energy_with_fermi_level_in_mid_gap_eV": 0.75, "growth_for_these_energies": {"favours_the_defect": "most", "chemical_potentials_from_elements_at_0_K_eV": {"F": -3.35, "Se": -0.46}, "in_equilibrium_with": ["elemental Sb", "solid SbF₃ from the Materials Project"]}}, "structure": {"cell": {"a": 14.096, "b": 4, "c": 9.913, "beta": 96.68}, "sites": [["Sb", "4i", 0.1142, 0, 0.4524], ["Sb", "4i", 0.3044, 0, 0.8632], ["Se", "4i", 0.1245, 0, 0.9616], ["Se", "4i", 0.2761, 0, 0.3452], ["Se", "4i", 0.4689, 0, 0.7088]], "relaxed_in": "r²SCAN+rVV10", "starting_structure": "a guess, made by putting other elements into another crystal's structure, and relaxing or resizing it with learned potentials"}, "ground_state": {"method": "r²SCAN+rVV10", "program": "our DFT code", "energy_above_hull_meV_per_atom": 16, "magnetic_order": "none"}, "notes_on_the_results": {"notes": ["Aligned by the mean electrostatic potential, HSE06's valence-band top lies 0.13 eV below r²SCAN+rVV10's, and its conduction-band bottom 0.11 eV above r²SCAN+rVV10's, whose gap is 0.59 eV with the supercell's settings. These values leave out spin–orbit coupling, which narrows the ground state's gap by 0.07 eV. Unless it is said below, a deep level stays put while those edges move, so its depth changes by that edge's shift.", "The level (+1/−1) takes more than one electron at once (negative U), and there the charge 0 lies 0.19 eV higher by a hydrogen-like estimate.", "At a charge of +1, it has 3 Sb at 2.39 to 2.47 Å, where Se had 3 Sb at 2.76 to 2.82 Å, and lies 0.8 Å off the site. At a charge of −1, it has 2 Sb at 2.07 to 2.62 Å, where Se had 3 Sb at 2.76 to 2.82 Å (of which 1 Sb is now 3.69 Å away), and lies 1.2 Å off the site.", "The remaining notes are on the crystal's structure and ground state.", "The crystal lies 16 meV per atom above another structure of this formula, a measured one (COD 1537807) in space group Pnma, whose strongest bonds, judged by their lengths, form chains."]}, "run_times": {"this_property": ["Our DFT code, r²SCAN single point, 2 runs (10 atoms): 9 s (40 k-points) and 14 s (144 k-points) on 4 vCPUs (AMD EPYC).", "Our DFT code, r²SCAN single point with band energies (10 atoms, 96 k-points, bands at 141 k-points): 16 s on 16 vCPUs (AMD EPYC).", "Our DFT code, r²SCAN single point with band energies, 4 runs (10 atoms): from 12 s (96 k-points, bands at 10 k-points) to 18 s (96 k-points, bands at 39 k-points) on 4 vCPUs (AMD EPYC), summing to 61 s.", "Our DFT code, HSE06 single point with band energies (10 atoms, 60 k-points, bands at 7 k-points): 3.3 min on 16 vCPUs (AMD EPYC).", "Our DFT code, r²SCAN DFPT Γ-point phonons, permittivity and Born charges with their ground state (10 atoms, 144 k-points, further k-points of its own for the field's response): 2.8 min on 16 vCPUs (AMD EPYC).", "pydefect, finite-size charge corrections, 12 runs: 2 to 3 s each on 4 vCPUs (Intel Xeon), summing to 27 s.", "Its runs, timed or not, include those on the perfect crystal, and any on an element, but not those behind its hull of competing phases."]}}